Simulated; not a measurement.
{"material": "Fd-3m Ti₂C(100) on P-6m2 WN(10-10)", "family": "joints between two conductors", "design": {"substrate": "WN", "film": "Ti2C", "fit": 1}, "method": "One abrupt interface between two stoichiometric slabs in vacuum, at 0 K, with the film strained to the substrate. Indices are on the axes of each space group's standard setting. Each crystal was relaxed beforehand in r²SCAN+rVV10 in VASP. The learned potential PET-MAD ranked its faces and endings, and with D3 chose the arrangement, and but for magnetic metals and some other magnets set the film's thinning and inner displacements and each slab's far face, which DFT holds as they are. r²SCAN+rVV10 in our DFT code (PAW, 480 eV, dipole correction) relaxed up to 6 Å on each side of the interface, and the same atoms of each slab alone, for up to three pairs of endings. The values are those of the pair with the highest work of separation less the cost of its two cuts, which is the potential's less what the bare slabs gain in DFT.", "check_against_measurements": {"summary": "The works were compared with published values for 30 pairs. The 6 pairs of solid elements, whose values rest on estimated surface energies, were 0.27 J/m² off (root mean square), but the 24 of a metal on a carbide, nitride or boride, mostly measured as liquid drops and then raised by 28% (the median by which the solid metals' calculated surface energies exceed their liquids' measured surface tensions), were 1.3 J/m² too high on average, and their differences hardly beat predicting none (1.15 against 1.26 J/m²). The work functions of 41 faces, nearly all of elements, were 0.31 eV off, and 0.11 eV too low on average. Works between other compounds, and the distance, are unchecked. About a fifth of the library was added after this comparison: most of its magnets, ordered alloys and semimetals, every crystal of over 24 atoms, and those with Pr, Nd or a noble gas.", "properties": {"work of separation": {"bar": "missed, with an error in a change of 1.18 J/m², against a bar of 0.45 and 1.44 for predicting no change", "least_change_taken_as_resolved": "1.45 J/m²"}, "contact potential": {"bar": "missed, with an error in a change of 0.41 eV, against a bar of 0.30 and 0.82 for predicting no change", "least_change_taken_as_resolved": "0.45 eV"}}}, "warnings": ["Nothing tests how far the two crystals would react in time, or whether this interface could be grown. Other faces, endings or oxygen contents can give very different values."], "substrate": {"formula": "WN", "space_group": "P-6m2", "lattice_lengths_A": [2.845, 2.845, 2.888], "face": "(10-10)", "cells_in_the_ending": 1, "outer_planes_before_relaxing": "N, W at 0.8 Å, N at 2.5 Å", "on_the_relaxed_bare_face": "each element's outermost atom lies at a depth of 0.0 Å for N and 0.7 Å for W", "bare_work_function_eV": 5.09}, "film": {"formula": "Ti2C", "space_group": "Fd-3m", "lattice_lengths_A": [8.612, 8.612, 8.612], "face": "(100)", "cells_in_the_ending": 1, "outer_planes_before_relaxing": "Ti₄C₂, Ti₄C₂ at 2.2 Å", "on_the_relaxed_bare_face": "each element's outermost atom lies at a depth of 0.0 Å for C and 0.2 Å for Ti", "note": "The lattice lengths are the unstrained crystal's, and the bare levels the strained film's.", "bare_work_function_eV": 3.86}, "fit": "2 cells of Ti₂C(100) on 9 of WN(10-10), with [010] along [1-210], in 73.9 Å² and 162 atoms; the film is strained by +0.6% and −0.9% in the plane and +0.3% along its normal", "values": {"work_of_separation_J_per_m2": 2.74, "shortest_distance_across_A": 1.97, "contact_potential_eV": -1.23}, "standard_errors": {}, "definitions": {"work_of_separation_J_per_m2": "The energy to part the interface into two relaxed slabs, with the film still strained.", "shortest_distance_across_A": "The shortest distance between an atom of the substrate and one of the film.", "contact_potential_eV": "The film's work function less the substrate's, on the bare faces that join."}, "search": ["the learned potential PET-MAD, with D3's dispersion, relaxed 32 placings, and has a work of separation of 2.81 J/m² for this one", "WN ends, before relaxing and in one cell of its face, in N, W at 0.8 Å, N at 2.5 Å", "Ti₂C ends, before relaxing and in one cell of its face, in Ti₄C₂, Ti₄C₂ at 2.2 Å"], "other_endings": [], "bonding": "shortest distance across 1.97 Å (Ti–N, the film's atom first); contacts within 1.17 times their covalent radii and 0.7 Å of both atoms' shortest: Ti–N 16.2 per nm² at 1.97–2.48 Å, Ti–W 5.4 per nm² at 2.70–2.86 Å", "structure": {"cell_A": [[8.535, 0.0, 0.0], [0.0, 8.663, 0.0], [0.0, 0.0, 38.4]], "symbols": "W N W N W N W N W N W N W N W N W N W N W N W N W N W N W N W N W N W N W N W N W N W N W N W N W N W N W N W N W N W N W N W N W N W N W N W N W N W N W N W N W N W N W N W N W N Ti Ti C C Ti Ti Ti Ti C C Ti Ti Ti Ti C C Ti Ti Ti Ti C C Ti Ti Ti Ti C C Ti Ti Ti Ti C C Ti Ti Ti Ti C C Ti Ti Ti Ti C C Ti Ti Ti Ti C C Ti Ti Ti Ti C C Ti Ti Ti Ti C C Ti Ti Ti Ti C C Ti Ti", "substrate_atoms": 90, "positions_from_the_learned_potential_A": [[0.0, 8.66, 7.57], [1.42, 1.44, 8.28], [1.42, 8.66, 9.94], [2.84, 1.45, 10.78], [0.0, 0.0, 12.42], [1.42, 1.44, 13.24], [1.42, 8.66, 14.89], [2.84, 1.45, 15.69], [0.02, 8.65, 17.33], [1.44, 1.42, 18.25], [0.0, 2.89, 7.57], [1.42, 4.33, 8.28], [1.42, 2.89, 9.94], [2.84, 4.33, 10.78], [0.0, 2.89, 12.42], [1.42, 4.33, 13.24], [1.42, 2.89, 14.88], [2.85, 4.33, 15.64], [8.52, 2.89, 17.3], [1.4, 4.32, 17.95], [0.0, 5.77, 7.57], [1.42, 7.22, 8.28], [1.42, 5.77, 9.94], [2.84, 7.22, 10.78], [0.0, 5.78, 12.42], [1.42, 7.22, 13.24], [1.42, 5.78, 14.87], [2.85, 7.22, 15.68], [8.52, 5.77, 17.3], [1.46, 7.26, 18.09], [2.85, 8.66, 7.57], [4.27, 1.44, 8.28], [4.27, 8.66, 9.94], [5.69, 1.45, 10.78], [2.84, 0.0, 12.42], [4.27, 1.44, 13.24], [4.26, 8.66, 14.88], [5.68, 1.44, 15.65], [2.83, 8.66, 17.38], [4.22, 1.37, 18.09], [2.85, 2.89, 7.57], [4.27, 4.33, 8.28], [4.27, 2.89, 9.94], [5.69, 4.33, 10.78], [2.84, 2.89, 12.42], [4.27, 4.33, 13.24], [4.26, 2.88, 14.88], [5.7, 4.32, 15.67], [2.84, 2.85, 17.33], [4.31, 4.32, 18.02], [2.85, 5.77, 7.57], [4.27, 7.22, 8.28], [4.27, 5.77, 9.94], [5.69, 7.22, 10.78], [2.84, 5.78, 12.42], [4.27, 7.22, 13.24], [4.27, 5.77, 14.87], [5.68, 7.22, 15.67], [2.86, 5.78, 17.28], [4.26, 7.22, 18.23], [5.69, 8.66, 7.57], [7.11, 1.44, 8.28], [7.11, 8.66, 9.94], [8.53, 1.45, 10.78], [5.69, 0.0, 12.42], [7.11, 1.44, 13.24], [7.11, 8.66, 14.86], [0.02, 1.44, 15.67], [5.67, 8.65, 17.29], [7.11, 1.47, 17.95], [5.69, 2.89, 7.57], [7.11, 4.33, 8.28], [7.11, 2.89, 9.94], [8.53, 4.33, 10.78], [5.69, 2.89, 12.42], [7.11, 4.33, 13.24], [7.11, 2.88, 14.88], [8.52, 4.34, 15.66], [5.69, 2.9, 17.3], [7.11, 4.35, 18.19], [5.69, 5.77, 7.57], [7.11, 7.22, 8.28], [7.11, 5.77, 9.94], [8.53, 7.22, 10.78], [5.69, 5.78, 12.42], [7.11, 7.22, 13.24], [7.11, 5.78, 14.88], [0.01, 7.23, 15.67], [5.7, 5.76, 17.35], [7.12, 7.15, 18.02], [7.19, 4.2, 30.61], [0.9, 1.86, 30.6], [7.24, 6.27, 30.83], [0.85, 8.44, 30.83], [3.03, 4.04, 30.67], [0.79, 6.35, 30.67], [0.82, 8.39, 28.62], [7.27, 6.33, 28.62], [0.84, 6.28, 28.61], [2.98, 4.1, 28.61], [0.88, 4.17, 28.6], [2.94, 6.21, 28.6], [2.94, 4.17, 26.52], [0.88, 6.21, 26.52], [2.98, 6.28, 26.49], [0.84, 4.1, 26.49], [7.28, 4.05, 26.44], [0.81, 2.01, 26.44], [0.8, 4.04, 24.4], [3.01, 6.34, 24.4], [5.11, 6.28, 24.34], [2.98, 8.44, 24.33], [0.89, 8.51, 24.3], [7.2, 6.21, 24.32], [2.95, 8.5, 22.21], [5.15, 6.21, 22.24], [7.23, 6.28, 22.22], [0.85, 8.44, 22.19], [3.02, 4.03, 22.24], [0.78, 6.34, 22.22], [5.0, 4.09, 20.04], [7.26, 6.38, 20.03], [0.78, 6.18, 20.2], [2.93, 4.2, 20.26], [0.96, 4.2, 19.9], [2.87, 6.35, 19.9], [2.92, 8.53, 30.61], [5.17, 6.19, 30.6], [2.97, 1.94, 30.83], [5.12, 4.11, 30.83], [7.3, 8.37, 30.67], [5.05, 2.02, 30.67], [5.09, 4.06, 28.62], [3.0, 2.0, 28.62], [5.1, 1.95, 28.61], [7.25, 8.43, 28.61], [5.15, 8.5, 28.6], [7.2, 1.88, 28.6], [7.21, 8.51, 26.52], [5.15, 1.88, 26.52], [7.25, 1.94, 26.49], [5.11, 8.44, 26.49], [3.01, 8.38, 26.44], [5.07, 6.34, 26.44], [5.07, 8.38, 24.4], [7.28, 2.01, 24.4], [0.85, 1.94, 24.34], [7.24, 4.11, 24.35], [5.15, 4.19, 24.33], [2.94, 1.87, 24.3], [7.2, 4.18, 22.27], [0.88, 1.87, 22.25], [2.98, 1.94, 22.19], [5.1, 4.12, 22.23], [7.29, 8.36, 22.23], [5.07, 2.04, 22.23], [0.83, 8.35, 20.04], [3.06, 1.97, 20.04], [5.22, 2.04, 20.21], [7.13, 8.47, 20.25], [5.01, 8.58, 19.9], [7.19, 1.78, 19.91]], "relaxed_positions_A": [[0.0, 8.66, 7.57], [1.42, 1.44, 8.28], [1.42, 8.66, 9.94], [2.84, 1.45, 10.78], [0.0, 0.0, 12.42], [1.42, 1.44, 13.24], [1.4, 8.65, 14.89], [2.83, 1.4, 15.69], [0.02, 8.65, 17.33], [1.46, 1.37, 18.28], [0.0, 2.89, 7.57], [1.42, 4.33, 8.28], [1.42, 2.89, 9.94], [2.84, 4.33, 10.78], [0.0, 2.89, 12.42], [1.42, 4.33, 13.24], [1.42, 2.86, 14.89], [2.85, 4.29, 15.66], [8.53, 2.89, 17.32], [1.39, 4.31, 17.99], [0.0, 5.77, 7.57], [1.42, 7.22, 8.28], [1.42, 5.77, 9.94], [2.84, 7.22, 10.78], [0.0, 5.78, 12.42], [1.42, 7.22, 13.24], [1.45, 5.77, 14.9], [2.85, 7.27, 15.69], [8.49, 5.75, 17.32], [1.48, 7.29, 18.13], [2.85, 8.66, 7.57], [4.27, 1.44, 8.28], [4.27, 8.66, 9.94], [5.69, 1.45, 10.78], [2.84, 0.0, 12.42], [4.27, 1.44, 13.24], [4.3, 8.65, 14.89], [5.68, 1.44, 15.67], [2.84, 8.66, 17.39], [4.2, 1.35, 18.13], [2.85, 2.89, 7.57], [4.27, 4.33, 8.28], [4.27, 2.89, 9.94], [5.69, 4.33, 10.78], [2.84, 2.89, 12.42], [4.27, 4.33, 13.24], [4.27, 2.87, 14.9], [5.7, 4.34, 15.68], [2.85, 2.84, 17.34], [4.32, 4.3, 18.07], [2.85, 5.77, 7.57], [4.27, 7.22, 8.28], [4.27, 5.77, 9.94], [5.69, 7.22, 10.78], [2.84, 5.78, 12.42], [4.27, 7.22, 13.24], [4.23, 5.77, 14.9], [5.68, 7.17, 15.69], [2.84, 5.78, 17.28], [4.24, 7.24, 18.23], [5.69, 8.66, 7.57], [7.11, 1.44, 8.28], [7.11, 8.66, 9.94], [8.53, 1.45, 10.78], [5.69, 0.0, 12.42], [7.11, 1.44, 13.24], [7.11, 8.65, 14.9], [0.01, 1.42, 15.68], [5.67, 8.65, 17.29], [7.11, 1.48, 18.0], [5.69, 2.89, 7.57], [7.11, 4.33, 8.28], [7.11, 2.89, 9.94], [8.53, 4.33, 10.78], [5.69, 2.89, 12.42], [7.11, 4.33, 13.24], [7.11, 2.89, 14.9], [8.52, 4.34, 15.67], [5.71, 2.92, 17.31], [7.09, 4.37, 18.26], [5.69, 5.77, 7.57], [7.11, 7.22, 8.28], [7.11, 5.77, 9.94], [8.53, 7.22, 10.78], [5.69, 5.78, 12.42], [7.11, 7.22, 13.24], [7.12, 5.77, 14.88], [0.01, 7.19, 15.69], [5.69, 5.76, 17.38], [7.12, 7.13, 18.07], [7.19, 4.24, 30.69], [0.91, 1.91, 30.68], [7.24, 6.32, 30.91], [0.85, 8.49, 30.91], [3.04, 4.08, 30.75], [0.79, 6.4, 30.75], [0.82, 8.44, 28.7], [7.27, 6.38, 28.7], [0.84, 6.33, 28.69], [2.99, 4.15, 28.69], [0.88, 4.22, 28.68], [2.94, 6.26, 28.68], [2.94, 4.22, 26.6], [0.88, 6.26, 26.6], [2.98, 6.32, 26.57], [0.85, 4.15, 26.57], [7.28, 4.09, 26.52], [0.81, 2.05, 26.52], [0.8, 4.09, 24.47], [3.02, 6.39, 24.47], [5.11, 6.32, 24.41], [2.98, 8.49, 24.4], [0.9, 8.55, 24.36], [7.2, 6.26, 24.38], [2.96, 8.53, 22.28], [5.14, 6.27, 22.31], [7.24, 6.32, 22.26], [0.85, 8.48, 22.24], [3.04, 4.08, 22.26], [0.8, 6.39, 22.27], [5.05, 4.11, 20.05], [7.29, 6.39, 20.06], [0.81, 6.23, 20.27], [2.94, 4.27, 20.29], [0.94, 4.24, 19.92], [2.9, 6.39, 19.92], [2.92, 8.57, 30.69], [5.17, 6.24, 30.68], [2.97, 1.99, 30.91], [5.12, 4.16, 30.91], [7.3, 8.41, 30.75], [5.06, 2.07, 30.75], [5.09, 4.11, 28.7], [3.01, 2.04, 28.7], [5.11, 2.0, 28.69], [7.26, 8.48, 28.69], [5.15, 8.55, 28.68], [7.21, 1.93, 28.68], [7.21, 8.55, 26.6], [5.15, 1.92, 26.6], [7.25, 1.99, 26.57], [5.11, 8.48, 26.57], [3.02, 8.43, 26.52], [5.08, 6.38, 26.52], [5.07, 8.42, 24.47], [7.29, 2.06, 24.47], [0.85, 1.98, 24.41], [7.24, 4.16, 24.41], [5.15, 4.23, 24.38], [2.94, 1.92, 24.36], [7.21, 4.21, 22.32], [0.89, 1.93, 22.3], [2.98, 1.99, 22.23], [5.11, 4.16, 22.26], [7.3, 8.41, 22.26], [5.07, 2.07, 22.26], [0.86, 8.4, 20.06], [3.05, 1.99, 20.05], [5.22, 2.04, 20.27], [7.14, 8.52, 20.29], [5.04, 8.6, 19.92], [7.2, 1.87, 19.93]], "largest_force_eV_per_A": 0.069}, "run_times": ["structure search with the learned potential PET-MAD and D3 (162 atoms): 153 s on 16 vCPUs (Intel Xeon).", "r²SCAN+rVV10 relaxation of a slab in our DFT code, 3 runs (72 to 162 atoms): 50 to 573 s each on 16 vCPUs (AMD EPYC, Intel Xeon).", "r²SCAN+rVV10 single point of a slab in our DFT code, 3 runs (72 to 162 atoms): 45 to 697 s each on 16 vCPUs (Intel Xeon)."]}